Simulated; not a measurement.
{"formula": "SnGe3O8", "space_group": "Immm", "property": "point defect", "of": {"defect": "F on O's site", "site": ["O", "4j", 0.5, 0, 0.3107]}, "method": {"name": "r²SCAN supercell at one k-point, searched from several starting structures in PBEsol, relaxed in VASP, given its energies by single points in our DFT code, corrected for its size, and set against HSE06's band edges, with VASP's changes of energy in a larger supercell of 252 atoms", "program": "VASP 6.6.1 for the supercells' structures, with our DFT code for their energies, our DFT code for the band edges and the permittivity, and pydefect 0.10.1 for the correction", "known_error": "Twenty donors' levels were 0.15 eV from measured ones on average, but the seven deeper than 0.1 eV were 0.4 off and the worst 1.4; formation energies were 0.5 eV off for Schottky and Frenkel pairs, nearly all in halides, and a like calculation of neutral oxygen vacancies was 0.8 eV off; those tests had no larger supercell. All those tests but the oxygen vacancies' had VASP's energies for the supercells, and not our DFT code's. The cells weren't relaxed again in our DFT code, which would usually change the energies only slightly."}, "notes": ["Only the nearest neighbours are listed, so longer bonds may be left out. An element's sites are numbered in the order in which the structure lists them. HSE06 often makes so wide a gap too narrow, by a few tenths of an eV or, in the widest, by over 2 eV, so levels may lie further from one edge or both than is given, and one just inside the true gap may be missed. The edges' error also passes into the formation energies of charged states, and of those with a shallow or localised carrier.", "The remaining notes are on the crystal's structure and ground state.", "The gap of an oxide of Zn, Cd, In or tetravalent Sn in r²SCAN is often half the real one."], "caution": "Some of these results are doubtful; see the notes after them.", "values": {"host_band_gap_eV": 3.28, "stable_charges": [1, 0], "further_charges_may_be_stable": true, "transition_levels": [{"charges": "+1/0", "above_valence_band_eV": 3.26, "below_conduction_band_eV": 0.02, "kind": "shallow donor"}], "formation_energy_with_fermi_level_at_valence_band_top_eV": {"+1": -2.35, "0": 0.91}, "formation_energy_with_fermi_level_in_mid_gap_eV": -0.71, "growth_for_these_energies": {"favours_the_defect": "most", "chemical_potentials_from_elements_at_0_K_eV": {"F": -3.42, "O": -2.62}, "in_equilibrium_with": ["the phases into which the crystal would decompose, in its place", "solid GeO₂ from the Materials Project", "solid SnF₂ from the Materials Project"]}}, "structure": {"cell": {"a": 5.914, "b": 6.322, "c": 6.424}, "sites": [["Sn", "2a", 0, 0, 0], ["Ge", "2b", 0, 0.5, 0.5], ["Ge", "4f", 0.2527, 0.5, 0], ["O", "4i", 0, 0, 0.3144], ["O", "4j", 0.5, 0, 0.3107], ["O", "8n", 0.2667, 0.1998, 0]], "relaxed_in": "r²SCAN", "starting_structure": "an ordered model of a disordered alloy, made by putting other elements into a structure from the Materials Project or the Crystallography Open Database and relaxing it with the learned potential PET-OMat"}, "ground_state": {"method": "r²SCAN", "program": "our DFT code", "energy_above_hull_meV_per_atom": 42, "magnetic_order": "none"}, "notes_on_the_results": {"notes": ["Charges from +1 to −1 were calculated, in a supercell of 96 atoms whose images lie 10.8 Å apart. There, at one mean-value k-point, away from Γ, VASP relaxed 25 defect structures with PBEsol, and then, with r²SCAN, the best at each charge that the defect held. A relaxation stops, often at its first step in the second functional, once it is predicted to gain under 4 meV more in the first or 8 meV in the second, and that gain is counted. One that runs out of steps may have up to 50 meV left. The size correction (after Kumagai and Oba) uses a static permittivity of 10.8 to 19.6 by axis. Each of three sites of O had its own search through the charges. The numbers here are for the site O2, on which the defect costs least in r²SCAN, to within 0.05 eV, at a charge of +1.", "Aligned by the mean electrostatic potential, HSE06's valence-band top lies 0.92 eV below r²SCAN's, and its conduction-band bottom 0.29 eV above r²SCAN's, whose gap is 2.07 eV with the supercell's settings. These values leave out spin–orbit coupling, which hardly changes the ground state's gap. Unless it is said below, a deep level stays put while those edges move, so its depth changes by that edge's shift.", "The formation energies and levels are from single points in our DFT code with r²SCAN, at the same k-point, on the structures that VASP relaxed: the perfect cell's and the defect's at a charge of +1. The elements' energies are our DFT code's too, as the chemical potentials are. The structures, the spins, the orbitals that decide which states count, the band masses and the changes in the larger supercell are VASP's. So are r²SCAN's own gap and band edges above. Any other structure's energy is VASP's, plus the two codes' difference at the nearest of those charges.", "With r²SCAN, VASP also relaxed the states that are stable or nearly so in a larger supercell, of 252 atoms whose images lie 14.1 Å apart, and corrected them likewise. That changed their energies by −0.02 eV at +1. The results include those changes, while the structures and any other state's energy are the first cell's. Counting from the valence-band top, the first cell alone gave (+1/0) shallow, about 0.017 eV from the conduction-band bottom by a hydrogen-like model.", "The level (+1/0) is shallow: no deeper state of its electron was found by a search that began in PBEsol, and a hydrogen-like model with a calculated band mass of 0.25 free-electron masses binds it by roughly 0.017 eV.", "At a charge of +1, it has 3 Ge at 2.07 to 2.18 Å and 1 O at 2.42 Å, where O had 3 Ge at 1.93 to 2.00 Å and 1 O at 2.43 Å.", "These energies put the crystal 42 meV per atom above its competing phases of other formulas, so it is taken as level with them, which narrows the chemical potentials' range or fixes them.", "At a charge of −1 the extra electrons spread widely from each of the search's usual starting structures that settled in PBEsol, whose conduction band lies too low. So four distorted starting structures were relaxed again at a k-point where that band lies 0.73 eV higher. None gave a settled structure with those electrons localised in the gap. A DX centre isn't ruled out.", "The levels on the other sites are only for information, and are from r²SCAN's energies in the first supercell, counted from HSE06's valence-band top. On O1 it costs 0.05 eV more in mid-gap, and has (+1/0) shallow, about 0.017 eV from the conduction-band bottom by a hydrogen-like model. On O3 it costs 0.31 eV more in mid-gap, and has (+1/0) shallow, about 0.017 eV from the conduction-band bottom by a hydrogen-like model.", "F₂ and O₂ are taken as no richer than at 1000 K and 1 bar, and all else is at 0 K. With the Fermi level less than 2.35 eV above the valence-band top its energy is below zero, so it would form until it had pushed the Fermi level back."]}, "run_times": {"this_property": ["Our DFT code, r²SCAN single point, 3 runs: from 5 s (12 atoms, 72 k-points) to 31 s (96 atoms, 1 k-point) on 4 vCPUs (Intel Xeon), summing to 67 s.", "Our DFT code, HSE06 single point (12 atoms, 108 k-points): 17 s on 16 vCPUs (AMD EPYC).", "Our DFT code, r²SCAN single point with band energies (12 atoms, 192 k-points, bands at 4 k-points): 6 s on 4 vCPUs (AMD EPYC 9R45).", "Our DFT code, r²SCAN DFPT Γ-point phonons, permittivity and Born charges with their ground state (12 atoms, 5×5×5 k-mesh, further k-points of its own for the field's response): 95 s on 4 vCPUs (Intel Xeon 6975P-C).", "pydefect, finite-size charge corrections, 28 runs: 2 to 3 s each on 4 vCPUs (AMD EPYC), summing to 63 s.", "Its runs, timed or not, include those on the perfect crystal, and any on an element, but not those behind its hull of competing phases."]}}